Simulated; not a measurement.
{"formula": "KCaFeBr5", "space_group": "C2/c", "property": "band gap", "method": {"name": "HSE06, without phonons or spin–orbit coupling", "program": "dft", "known_error": "In our tests on 44 magnetic insulators of 3d metals, HSE06 missed the measured gap, mostly an edge of absorption, by 0.7 eV on average, and was usually too wide."}, "notes": ["Whether the gap is direct is judged in the zone of the magnetic cell, which is twice as large as the crystal's primitive cell and folds its bands.", "Excitations within a partly filled d shell can absorb light far below this gap.", "The remaining notes are on the crystal's structure and ground state.", "r²SCAN+U+rVV10 can choose the wrong magnetic order, or give one to a crystal that really has none."], "structure": {"cell": {"a": 9.21, "b": 12.345, "c": 10.113, "beta": 112.35}, "sites": [["K", "4e", 0, 0.3521, 0.25], ["Ca", "4a", 0, 0, 0], ["Fe", "4e", 0, 0.6816, 0.25], ["Br", "4e", 0, 0.0931, 0.25], ["Br", "8f", 0.1282, 0.2093, 0.6223], ["Br", "8f", 0.1758, 0.4333, 0.9473]], "relaxed_in": "r²SCAN+U+rVV10 (U = 2.5 eV on Fe)", "starting_structure": "a calculated one from the Alexandria database"}, "values": {"band_gap_eV": 3.64, "gap_type": "direct", "least_direct_gap_eV": 3.64, "sizes_of_the_largest_moments_within_atomic_spheres_μB": {"Fe": 3.56}}, "ground_state": {"method": "r²SCAN+U+rVV10", "program": "dft", "energy_above_hull_meV_per_atom": 56, "band_gap_eV": 2.96, "magnetic_order": "antiferromagnetic"}, "run_times": {"this_property": ["HSE06 single point with band energies (32 atoms, 6 k-points, bands at 6 k-points, spin-polarised): 78 s on 32 vCPUs (Intel Xeon)."]}}